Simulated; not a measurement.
{"formula": "TaIr5Al4", "space_group": "P4/mmm", "property": "Bader charges", "method": {"name": "r²SCAN, with Bader's analysis of the density", "program": "our DFT code", "known_error": "In our tests on over 100 crystals, our DFT code's and VASP's mean charges of an element differed by 0.01 e in the median, and by about 0.3 e at most, in perchlorates, where our DFT code's match a calculation with all the electrons."}, "notes": ["Sites are numbered by element in the order of the structure's list, and are given only where an element's atoms differ by 0.05 e or more.", "A Bader charge is not an oxidation state: in a salt it's usually smaller, and in an alloy it also counts how the atoms share the space.", "Our own script averages the atoms' charges, and gives any maximum of the density on a bond between two like atoms of a non-metal or metalloid to those atoms.", "Electrons between the atoms, as in an electride, count as an atom's unless the density has a maximum there.", "The values leave out spin–orbit coupling."], "values": {"mean_charges_e": {"Ta": 1.38, "Ir": -2.11, "Al": 2.29}, "charges_of_unlike_sites_e": {"Ir1": -2.26, "Ir2": -1.86, "Ir3": -2.28}, "mean_basin_volumes_Å3": {"Ta": 13.1, "Ir": 21.9, "Al": 4.1}}, "structure": {"cell": {"a": 2.938, "c": 16.06}, "sites": [["Ta", "1a", 0, 0, 0], ["Ir", "1d", 0.5, 0.5, 0.5], ["Ir", "2h", 0.5, 0.5, 0.1191], ["Ir", "2h", 0.5, 0.5, 0.3113], ["Al", "2g", 0, 0, 0.2129], ["Al", "2g", 0, 0, 0.4047]], "relaxed_in": "r²SCAN", "starting_structure": "a calculated one from the Alexandria database"}, "ground_state": {"method": "r²SCAN", "program": "our DFT code", "energy_above_hull_meV_per_atom": 0, "magnetic_order": "none"}, "run_times": {"this_property": ["Our DFT code, r²SCAN single point with Bader charges (10 atoms, 676 k-points): 22 s on 4 vCPUs (AMD EPYC)."]}}